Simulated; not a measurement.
{"material": "amorphous SiO₂/largely crystalline HfO₂ with an oxide layer of 50% Ag and 50% Tl", "family": "dipole layers between amorphous silica and largely crystalline hafnia", "design": {"dopant": "Ag", "codopant": "Tl", "share": 50}, "added_cations_1e14_per_cm2": {"Ag": 3.63, "Tl": 3.63}, "method": "Learned potentials made this structure. NEP89 quenched the two films, and PET-MAD relaxed them, and then, with every mass set to 25 u, melted the middle of the stack at 5000 K, held it at 3200 K for 4.5 ps, cooled it to 1400 K in 9 ps and then to 100 K, and relaxed it. r²SCAN at 500 eV (PAW, Γ point, dipole correction) then relaxed it for up to 12 steps, towards 0.12 eV/Å. Atoms tagged 0 stayed where the potentials put them, and those tagged 2 moved as one body. The undoped stacks' and crystalline oxides' values were calculated beforehand in the DFT code, with the same PAW files. A threshold shift is the vacuum step of a blank, which is the same stack with a layer of HfO₂, less this stack's.", "check_against_measurements": "This method missed its check: for six elements, differences between mean shifts were 0.32 V off, where 0.25 was allowed and predicting no change gives 0.44. That supports a large change's direction, and not its size. The other quantities are unchecked. No measured shift was compared for Ag. No measured shift was compared for Tl.", "limits": "There is no silicon channel, gate metal or fixed charge, and the layer was put at the interface by hand. The potentials have no explicit long-range electrostatics. PET-MAD's energies favour large dipoles more than r²SCAN's do, so it probably exaggerates differences between layers. The slab's free faces can set its gap. The melt's height is fixed by an assumed volume for each oxide, which the added thickness mostly repeats.", "note": "This is one small glass. Its step scatters from glass to glass by 0.6 to 1.2 V, depending on the layer, so only the mean of many is a prediction. A state's shares are as the DFT code divides it among the atoms, and another division would give other shares.", "zero_of_the_shifts": "The blank only adds HfO₂ to HfO₂, which should shift nothing, yet its vacuum step lies 0.26 ± 0.05 V from that of the stack with no layer, for an unknown cause. So the zero of these shifts is unsure by about that much, and those from the blank were mostly more negative than the measured ones.", "threshold_shift_of_all_cells_V": {"mean": -0.949, "standard_error": 0.081, "cells": 123, "mean_from_the_stack_with_no_layer": -0.672}, "r2SCAN": {"vacuum_step_hafnia_less_silica_eV": -1.268, "slab_gap_eV": 2.989, "highest_filled_state_shares": {"Si": 0.02, "O": 0.42, "Hf": 0.0, "Ag": 0.55, "Tl": 0.01}, "lowest_empty_state_shares": {"Si": 0.03, "O": 0.33, "Hf": 0.03, "Ag": 0.39, "Tl": 0.22}, "threshold_shift_V": -0.707, "largest_force_left_eV_per_angstrom": 1.113, "dopants": {"Ag": {"effective_coordination_number": 2.84, "oxygen_bond_angstrom": 2.232, "share_of_its_oxygens_on_Si": 0.82, "share_of_its_oxygens_on_Hf": 0.18}, "Tl": {"effective_coordination_number": 3.05, "oxygen_bond_angstrom": 2.691, "share_of_its_oxygens_on_Si": 0.5, "share_of_its_oxygens_on_Hf": 0.67}}, "Si_O_Si_bridges": 45, "oxygens_on_one_Si": 7, "O_O_bonds": 0}, "structure_from_the_learned_potentials": {"cell_angstrom": [10.5, 10.5, 29.0], "elements": "Si Si O O O Si O Si Si O O Si O O Si O O O O O O Si O O Si Si Si Si O O O Si O O O O Si O Si O O O O O Si O O O Si O O Si O Si O O Si O O O Si O Si O O O O O Si O Si O O O O Hf O Hf O Hf O O Hf O Hf Hf O O Hf O O O Hf O Hf O Hf O O O Hf O Hf O Hf Hf O Hf O O O O O O O O O O O O Hf O O O O Hf Hf O O Hf O O O Hf Hf Hf O Hf O O Hf O O O Ag O Tl O O O Ag Ag Tl Tl Ag Tl", "tags": "011011000100011110110110101111011001110111111100100100111010000011000100212111112222122221121212211111221112212111212121221212121222212221112211111111111111", "positions_angstrom": [[5.265, 9.789, 6.27], [7.634, 5.703, 9.361], [0.531, 6.208, 13.212], [4.364, 3.748, 6.675], [8.709, 5.076, 10.477], [1.775, 5.821, 12.173], [2.082, 4.79, 7.325], [4.171, 7.804, 8.283], [0.012, 1.104, 6.997], [3.066, 9.526, 11.995], [4.382, 6.175, 8.002], [0.307, 8.926, 6.005], [2.952, 1.602, 7.48], [9.522, 1.777, 13.254], [9.061, 9.08, 11.222], [5.289, 3.439, 13.084], [5.857, 5.769, 12.456], [5.263, 8.869, 7.647], [10.003, 2.778, 10.904], [9.417, 0.172, 11.14], [6.665, 4.502, 8.795], [3.754, 8.178, 11.417], [1.794, 2.927, 9.217], [0.81, 10.486, 6.108], [3.147, 2.38, 15.744], [8.231, 9.89, 6.242], [9.633, 7.167, 13.358], [6.702, 7.187, 11.87], [3.136, 4.972, 12.621], [1.297, 1.075, 11.972], [0.596, 0.721, 8.495], [4.709, 4.671, 12.149], [5.485, 1.104, 14.341], [3.448, 6.298, 5.634], [4.139, 8.991, 5.344], [7.483, 8.852, 11.624], [2.755, 0.522, 11.523], [6.841, 2.521, 10.726], [2.056, 1.378, 8.813], [2.522, 7.142, 11.639], [9.378, 8.328, 9.82], [0.207, 4.9, 18.004], [6.809, 6.76, 10.277], [3.169, 0.778, 16.01], [10.142, 4.307, 10.38], [4.031, 1.388, 12.025], [1.498, 8.148, 5.214], [10.365, 4.466, 8.801], [10.202, 1.442, 11.823], [6.758, 9.815, 5.583], [2.825, 8.132, 7.425], [5.918, 3.374, 9.746], [8.307, 6.558, 8.094], [2.994, 7.885, 5.817], [4.026, 8.164, 9.826], [2.831, 0.525, 9.908], [4.539, 2.037, 13.424], [8.932, 0.849, 6.634], [9.978, 8.492, 12.439], [9.318, 9.075, 5.316], [3.603, 5.219, 6.895], [0.397, 2.699, 6.886], [4.455, 2.186, 7.281], [5.073, 0.924, 6.444], [4.744, 4.185, 10.596], [0.933, 4.992, 11.072], [5.297, 2.321, 8.68], [10.45, 8.149, 7.423], [1.056, 3.74, 7.995], [5.209, 8.036, 12.13], [9.045, 8.014, 8.253], [8.076, 9.159, 7.675], [1.974, 5.712, 23.726], [7.286, 7.191, 17.982], [8.969, 5.712, 23.723], [0.091, 0.504, 19.569], [4.049, 7.291, 17.843], [3.764, 6.158, 19.545], [8.13, 6.705, 12.777], [7.042, 0.697, 19.605], [8.962, 2.902, 23.782], [1.968, 0.461, 23.732], [0.22, 1.753, 23.36], [0.224, 0.5, 21.777], [9.129, 3.363, 18.326], [8.976, 9.591, 22.263], [8.974, 0.463, 23.734], [0.219, 3.226, 21.974], [3.721, 7.002, 23.358], [3.311, 2.21, 18.733], [4.228, 10.084, 18.021], [5.471, 8.151, 23.786], [7.199, 5.828, 19.594], [5.467, 0.461, 23.719], [1.972, 3.619, 18.277], [7.229, 0.494, 21.776], [1.972, 4.339, 22.255], [9.152, 7.1, 19.701], [3.72, 4.698, 18.145], [1.893, 4.548, 20.124], [5.164, 0.498, 16.323], [5.493, 9.766, 20.13], [8.966, 4.337, 22.257], [7.207, 5.748, 21.776], [0.347, 6.009, 19.772], [3.807, 0.554, 19.703], [5.465, 1.901, 20.009], [5.464, 4.341, 22.259], [1.974, 2.904, 23.783], [10.393, 9.754, 17.99], [1.971, 8.154, 23.784], [0.502, 2.278, 18.704], [1.941, 10.267, 20.035], [6.313, 1.551, 17.697], [7.226, 8.472, 21.974], [8.73, 1.743, 19.443], [5.466, 5.709, 23.737], [1.929, 7.112, 19.551], [3.709, 0.492, 21.771], [1.872, 3.213, 16.28], [5.472, 9.583, 22.255], [5.464, 2.902, 23.783], [7.284, 9.779, 18.174], [3.722, 8.468, 21.966], [8.935, 9.781, 20.141], [3.716, 1.752, 23.352], [5.263, 3.24, 18.432], [3.718, 3.216, 21.958], [5.462, 4.61, 20.07], [7.22, 7.001, 23.36], [0.224, 8.472, 21.964], [0.226, 5.749, 21.771], [7.214, 3.222, 21.964], [8.824, 8.601, 18.454], [0.224, 7.005, 23.354], [1.973, 9.59, 22.257], [3.725, 5.745, 21.774], [5.571, 8.471, 18.283], [8.98, 3.013, 16.435], [9.505, 7.487, 14.93], [7.217, 1.755, 23.354], [8.976, 8.152, 23.786], [7.156, 4.26, 18.186], [5.564, 7.114, 19.884], [7.795, 3.339, 12.595], [5.673, 9.09, 16.17], [4.941, 6.965, 15.239], [3.158, 2.522, 14.135], [8.98, 4.592, 20.092], [4.574, 2.869, 16.395], [0.132, 2.76, 14.899], [10.16, 6.141, 16.348], [2.116, 8.769, 16.84], [7.274, 4.228, 15.388], [6.548, 0.388, 11.137], [8.582, 0.026, 14.835]]}, "structure_after_r2SCAN": {"cell_angstrom": [10.5, 10.5, 29.0], "elements": "Si Si O O O Si O Si Si O O Si O O Si O O O O O O Si O O Si Si Si Si O O O Si O O O O Si O Si O O O O O Si O O O Si O O Si O Si O O Si O O O Si O Si O O O O O Si O Si O O O O Hf O Hf O Hf O O Hf O Hf Hf O O Hf O O O Hf O Hf O Hf O O O Hf O Hf O Hf Hf O Hf O O O O O O O O O O O O Hf O O O O Hf Hf O O Hf O O O Hf Hf Hf O Hf O O Hf O O O Ag O Tl O O O Ag Ag Tl Tl Ag Tl", "tags": "011011000100011110110110101111011001110111111100100100111010000011000100212111112222122221121212211111221112212111212121221212121222212221112211111111111111", "positions_angstrom": [[5.265, 9.789, 6.27], [7.609, 5.722, 9.344], [0.418, 6.338, 13.159], [4.364, 3.748, 6.675], [8.673, 5.1, 10.464], [1.659, 5.973, 12.118], [2.082, 4.79, 7.325], [4.171, 7.804, 8.283], [0.012, 1.104, 6.997], [3.149, 9.629, 12.014], [4.382, 6.175, 8.002], [0.307, 8.926, 6.005], [2.952, 1.602, 7.48], [9.24, 1.613, 13.213], [8.959, 9.128, 11.163], [4.928, 3.552, 13.232], [5.841, 5.708, 12.405], [5.263, 8.869, 7.647], [9.958, 2.824, 10.974], [9.249, 0.226, 10.99], [6.665, 4.502, 8.795], [3.693, 8.238, 11.404], [1.795, 2.928, 9.215], [0.81, 10.486, 6.108], [2.119, 2.64, 15.702], [8.231, 9.89, 6.242], [9.518, 7.268, 13.314], [6.613, 7.182, 11.826], [3.046, 5.164, 12.518], [1.072, 0.917, 11.956], [0.596, 0.721, 8.495], [4.582, 4.72, 12.131], [4.702, 1.307, 14.594], [3.448, 6.298, 5.634], [4.139, 8.991, 5.344], [7.366, 8.903, 11.54], [2.592, 0.557, 11.555], [6.792, 2.598, 10.789], [2.056, 1.378, 8.813], [2.353, 7.326, 11.58], [9.345, 8.309, 9.821], [-1.081, 5.021, 18.099], [6.741, 6.765, 10.233], [2.128, 1.009, 15.849], [10.106, 4.323, 10.378], [3.616, 1.63, 12.156], [1.498, 8.148, 5.214], [10.365, 4.466, 8.801], [10.018, 1.423, 11.819], [6.758, 9.815, 5.583], [2.825, 8.132, 7.425], [5.877, 3.402, 9.751], [8.307, 6.558, 8.094], [2.994, 7.885, 5.817], [3.999, 8.196, 9.816], [2.798, 0.554, 9.948], [3.932, 2.305, 13.584], [8.932, 0.849, 6.634], [9.848, 8.602, 12.419], [9.318, 9.075, 5.316], [3.603, 5.219, 6.895], [0.397, 2.699, 6.886], [4.455, 2.186, 7.281], [5.073, 0.924, 6.444], [4.678, 4.184, 10.592], [0.861, 5.077, 11.046], [5.297, 2.321, 8.68], [10.45, 8.149, 7.423], [1.056, 3.74, 7.995], [5.124, 7.968, 12.12], [9.045, 8.014, 8.253], [8.076, 9.159, 7.675], [0.616, 5.844, 23.82], [5.934, 7.328, 18.085], [7.612, 5.844, 23.816], [-1.258, 0.652, 19.647], [2.651, 7.444, 17.952], [2.396, 6.274, 19.663], [8.036, 6.765, 12.712], [5.699, 0.838, 19.711], [7.605, 3.035, 23.876], [0.611, 0.594, 23.826], [-1.137, 1.886, 23.454], [-1.133, 0.632, 21.87], [7.816, 3.515, 18.425], [7.618, 9.723, 22.356], [7.617, 0.595, 23.828], [-1.138, 3.358, 22.068], [2.364, 7.134, 23.452], [1.988, 2.343, 18.782], [2.919, 10.288, 18.085], [4.113, 8.284, 23.879], [5.86, 5.98, 19.693], [4.109, 0.594, 23.812], [0.665, 3.728, 18.238], [5.872, 0.627, 21.87], [0.615, 4.472, 22.348], [7.822, 7.212, 19.77], [2.39, 4.846, 18.241], [0.559, 4.646, 20.19], [4.026, 0.612, 16.44], [4.131, 9.9, 20.223], [7.609, 4.469, 22.35], [5.85, 5.88, 21.87], [-0.957, 6.122, 19.866], [2.458, 0.705, 19.785], [4.116, 2.033, 20.128], [4.107, 4.474, 22.352], [0.616, 3.036, 23.877], [9.022, 9.897, 18.075], [0.614, 8.286, 23.878], [-0.82, 2.397, 18.724], [0.584, 10.441, 20.12], [5.073, 1.719, 17.863], [5.868, 8.604, 22.067], [7.411, 1.874, 19.525], [4.109, 5.842, 23.83], [0.6, 7.258, 19.754], [2.352, 0.625, 21.865], [0.753, 3.342, 16.232], [4.115, 9.716, 22.349], [4.106, 3.034, 23.877], [5.915, 9.912, 18.262], [2.365, 8.601, 22.059], [7.584, 9.909, 20.236], [2.359, 1.885, 23.446], [3.954, 3.384, 18.562], [2.361, 3.348, 22.051], [4.121, 4.751, 20.181], [5.863, 7.134, 23.454], [-1.133, 8.604, 22.057], [-1.132, 5.882, 21.865], [5.856, 3.354, 22.057], [7.468, 8.748, 18.569], [-1.133, 7.138, 23.448], [0.616, 9.722, 22.35], [2.368, 5.878, 21.868], [4.195, 8.601, 18.382], [7.822, 3.463, 16.473], [9.328, 7.602, 14.87], [5.859, 1.888, 23.448], [7.619, 8.284, 23.88], [5.846, 4.421, 18.304], [4.21, 7.24, 19.977], [7.653, 3.891, 12.502], [4.306, 9.162, 16.278], [3.188, 7.092, 15.488], [2.51, 2.915, 14.131], [7.666, 4.704, 20.175], [3.456, 3.105, 16.526], [-1.568, 2.706, 14.872], [9.301, 6.224, 16.361], [0.719, 9.299, 16.677], [6.04, 4.913, 15.632], [6.566, 0.482, 11.016], [7.288, 0.102, 14.061]]}, "run_times": ["melt and quench of 2 cells with the learned potential PET-MAD, 64 runs (156 atoms): 1,989 to 6,281 s each on 4 vCPUs (AMD EPYC, Intel Xeon).", "r²SCAN relaxation, 124 runs (156 atoms): 122 to 889 s each on 16 vCPUs (AMD EPYC, Intel Xeon).", "HSE06 single point, 4 runs (156 atoms): 450 to 810 s each on 16 vCPUs (AMD EPYC, Intel Xeon)."]}